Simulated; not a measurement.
{"formula": "In2O3", "space_group": "Ia-3", "property": "the electronic permittivity and Born charges in a chosen functional, on the same structure", "method": {"name": "the electrons' response, starting from the crystal as relaxed in r²SCAN", "program": "our DFT code", "settings": {"functional": "pbesol"}, "run_in": "PBEsol", "as_run": ["Our DFT code calculated the response to a field by perturbation theory in PBEsol, on the structure from r²SCAN."], "by_quantity": ["birefringence: PBEsol, on the structure from r²SCAN, of the electrons alone, at long wavelengths; in size", "electronic permittivity: PBEsol, on the structure from r²SCAN", "refractive index: PBEsol, on the structure from r²SCAN, of the electrons alone, at long wavelengths"], "in_general": "Perturbation theory in the chosen functional, with no U, gives the electrons' response to a uniform field, with local fields and exchange and correlation. The structure and magnetic order stay the ground state's, so a difference between functionals is the electrons' alone. Against about 20 crystals' measurements, the mean permittivity in PBEsol was typically 10% high, in r²SCAN 4% high and in HSE06 2% off, more at narrow gaps. Our DFT code, or in a repeat VASP, gives the permittivity and the Born charges, and our own scripts impose the crystal's symmetry and the charges' sum rule, and take square roots for the indices."}, "notes": ["Our DFT code calculated the response to a field by perturbation theory in PBEsol, on the structure from r²SCAN."], "structure": {"cell": {"a": 10.158}, "sites": [["In", "8a", 0, 0, 0], ["In", "24d", 0.2839, 0, 0.25], ["O", "48e", 0.0954, 0.1401, 0.6321]], "relaxed_in": "r²SCAN", "starting_structure": "a measured one from the Crystallography Open Database"}, "values": {"electronic_permittivity_in_PBEsol": 4.91, "refractive_index_in_PBEsol": 2.216, "birefringence_in_PBEsol": 0}, "notes_on_the_results": {"notes": ["Electronic permittivity ε∞, with the ions held: 4.91. Well below the gap and above the vibrations, the mean gives a refractive index of 2.216.", "Born charges in e, as means over directions: In1 +3.24 (principal values +2.59, +3.57 and +3.57), In2 +3.25 (principal values +2.99, +3.19 and +3.57), O −2.17 (principal values −2.50, −2.03 and −1.97)."]}, "run_times": {"this_calculation": ["Our DFT code, PBEsol single point (40 atoms, 3×3×3 k-mesh): 5 s on 4 vCPUs (AMD EPYC).", "Our DFT code, PBEsol DFPT permittivity and Born charges with their ground state (40 atoms, 3×3×3 k-mesh, 6×6×6 k-mesh for the field's response in a reduced basis): 99 s on 16 vCPUs (AMD EPYC).", "Together these used 27 vCPU-minutes."]}}